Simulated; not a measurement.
{"formula": "CaY2HfO6", "space_group": "R3", "property": "piezoelectric response", "method": {"name": "r²SCAN, from the Berry phases and stresses of strained cells, the Born charges and the vibrations at Γ, at 0 K", "program": "dft", "known_error": "In our tests of r²SCAN on three crystals like wurtzite, d₃₃ was 2 to 20% from the measured one, and a soft crystal's coefficients, or those whose electrons' and atoms' parts largely cancel, can be much further off."}, "notes": ["The coefficients are the independent ones of one domain, in Voigt's notation, with x along a and y in the plane of a and b. e is for a held strain, and d for a free crystal. Both change sign in the inverted crystal.", "The values leave out spin–orbit coupling.", "The remaining notes are on the crystal's structure and ground state.", "The gap in r²SCAN is typically 20 to 30% too narrow, by our tests."], "caution": "Some of these results are doubtful; see the notes after them.", "values": {"largest_longitudinal_e_C_per_m2": 0.71, "largest_longitudinal_d_pC_per_N": 4.0, "largest_shear_d_pC_per_N": 3.8, "size_of_hydrostatic_d_pC_per_N": 3.8, "largest_longitudinal_g_mV_m_per_N": 30.0, "largest_thickness_coupling_k2_percent": 2.1, "largest_shear_thickness_coupling_k2_percent": 0.7, "largest_clamped_film_e31f_C_per_m2": 0.21, "largest_harvesting_figure_GPa": 0.35, "e_C_per_m2": {"e11": -0.13, "e14": 0.07, "e15": -0.19, "e22": -0.01, "e31": -0.3, "e33": -0.71}, "d_pC_per_N": {"d11": -0.9, "d14": 1.4, "d15": -2.7, "d22": -0.3, "d31": 0.1, "d33": -4.0}, "elastic_constants_GPa": {"C11": 267, "C12": 131, "C13": 86.5, "C33": 182, "C44": 66.4, "C14": 8.4, "C15": 7.3}}, "structure": {"cell": {"a": 5.692, "c": 14.922}, "sites": [["Ca", "3a", 0, 0, 0], ["Y", "3a", 0, 0, 0.2186], ["Y", "3a", 0, 0, 0.7212], ["Hf", "3a", 0, 0, 0.5093], ["O", "9b", 0.0073, 0.3699, 0.7803], ["O", "9b", 0.0584, 0.6732, 0.2733]], "relaxed_in": "r²SCAN", "starting_structure": "a calculated one from the Alexandria database"}, "ground_state": {"method": "r²SCAN", "program": "dft", "energy_above_hull_meV_per_atom": 49, "magnetic_order": "none"}, "notes_on_the_results": {"notes": ["The longitudinal e is largest in size along c, at −0.71 C/m². Of that, +0.03 comes from the electrons with the atoms held, and −0.74 from the atoms' shifts, to which the vibration at 246 cm⁻¹ (38% Ca, 38% O and 24% Y, by kinetic energy) gives −0.41.", "A plate's most nearly longitudinal thickness vibration has a coupling k² of up to 2.1%, with the plate's normal along c. Along it, the static permittivity with the cell held is 14.7, and the stiffness against stretching is 182 GPa. A shear thickness vibration's k² is up to 0.7%, with the normal along (x, y, z) = (0.55, 0.55, 0.63). Its motion is along (x, y, z) = (−0.23, −0.52, 0.82), with an e of 0.25 C/m² in size and a stiffness at zero field of 65.8 GPa. The static permittivity along that normal is 14.4.", "In a film that its substrate holds in the plane, the transverse coefficient e₃₁,f, which is the charge on its faces for a stretch in the plane, is up to 0.21 C/m² in size, with the film's normal along (x, y, z) = (0.56, 0.81, 0.18). With that normal, e₃₁,f is −0.21 C/m² for a stretch along (x, y, z) = (0.69, −0.57, 0.45), against −0.03 for one across that. Of the −0.21, −0.10 comes from the electrons with the atoms held, and −0.11 from the atoms' shifts, to which the vibration at 304 cm⁻¹ (82% O, by kinetic energy) gives −0.40. The harvesting figure e₃₁,f²/ε is up to 0.35 GPa, with the normal along (x, y, z) = (0.56, 0.81, 0.17), where the film's relative permittivity is 14.3.", "In size, the largest longitudinal d is 4.0 pC/N, along c. The largest voltage coefficient g of a plate with electrodes on its faces, which is d over the free crystal's permittivity, both along its normal, is 30.0 mV m/N, along c. The largest shear coefficient of any cut is 3.8 pC/N in size, with the field along (x, y, z) = (0.58, 0.58, 0.58), and the shear in a plane that contains the field. The hydrostatic coefficient, which is the polarisation that an equal pressure on all sides gives, is 3.8 pC/N in size. For a field along the polar axis, in whichever sense gives the larger result, the least of the three principal strain coefficients is −0.1 pC/N. That is no further from zero than its error of 0.8 pC/N, so its sign isn't settled."]}, "run_times": {"this_property": ["r²SCAN DFPT Γ-point phonons, permittivity and Born charges with their ground state (10 atoms, 4×4×4 k-mesh, further k-points of its own for the field's response): 23 s on 16 vCPUs (Intel Xeon).", "r²SCAN single point with Berry-phase polarisation, 5 runs (10 atoms, 5×5×5 k-mesh): 20 to 58 s each on 4 vCPUs (Intel Xeon), summing to 3.4 min.", "Together these used 20 vCPU-minutes."]}}